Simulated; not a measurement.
{"reaction": "MoF5(NH2) → MoF5 + NH2", "what": "Loss of NH2 from amidopentafluoromolybdenum as a radical, in the gas", "ligands": {"NH2": "amido"}, "about": "Each species is calculated as one uncharged molecule in vacuum, in its lowest form found, whatever its form in a real solid, liquid or vapour. Molecules are chosen to fill series, and some have never been made.", "series": ["Loss of X from MoF5X as a radical, in the gas", "Loss of NH2 from Mo(NH2)Z5 as a radical, in the gas"], "method": {"program": "The DFT code, in Gaussian basis sets, with all electrons and scalar relativity (X2C).", "structures": "Shapes, conformers and spins were searched with the learned potential OrbMol-v2. The lowest few of each spin were then relaxed in PBE0-D3(BJ), which also gave the harmonic vibrations. That used x2c-TZVPPall on C and H, and the energies' basis on other atoms.", "energies": "Single points on those structures, each with a search for lower electronic states, in x2c-TZVPPall (quadruple zeta from K on) with added diffuse functions, and with no counterpoise correction. Open shells are unrestricted, and so is a singlet where that lowers it. Each species has the spin that is lowest in ωB97M-V, which is the main method. ωB97M(2) is a double hybrid. Its second-order term can fail badly for a partly filled d shell, above all in the first row.", "CCSD(T)": "On restricted Hartree–Fock orbitals, in x2c-TZVPPall, plus MP2's change on going to x2c-QZVPPall with added diffuse functions. Hf to Hg instead have cc-pwCVTZ-PP and cc-pwCVQZ-PP, with core potentials. The valence is correlated, with any shells just under it, and the rest is frozen. It isn't extrapolated to a complete basis.", "thermal_terms": "An ideal gas at 1 bar, of rigid rotors with PBE0-D3(BJ)'s unscaled harmonic vibrations. The entropy of modes under about 100 cm⁻¹ is damped by Grimme's formula. Only one conformer counts, so entropies and free energies of floppy molecules are rough. All the methods share these terms, and the spin–orbit shift.", "charges_and_bond_orders": "Intrinsic charges and spin populations come from the DFT code's own form of intrinsic atomic orbitals, and bond orders are Wiberg–Mayer indices in similar orbitals.", "spin_orbit_coupling": "Its shift is that of self-consistent two-component PBE0, in a triple-zeta basis with spin–orbit core potentials on heavy atoms. A light degenerate radical has its first-order lowering instead, and a free F, Cl or Br atom has its hydride's shift plus that lowering (an atom's from the DFT code's built-in PBE atom)."}, "check_against_measurements": "This reaction counts as unchecked, as the check had too few cases like it. On 30 measured transition metals' bond enthalpies (nearly all to F, Cl or methyl, and none of them to Zr or Hf), ωB97M-V is off by a mean of 18 kJ/mol (4.8%), and passes the marks that were set beforehand.", "check_of_the_search": "Of 139 random reactions that were searched again, with 2.5 times the effort and other random starts, 0 of 263 species and 2 of 32 saddles came out over 4 kJ/mol lower. The largest fall in a barrier was 41 kJ/mol (13%). The reaction enthalpies moved by a mean of 0.1 kJ/mol (0.04%). That leaves out 1 whose repeat hadn't ended.", "products_less_reactants": {"enthalpy_at_298_K_kJ_per_mol": {"ωB97M-V": 202.4, "PBE0-D3(BJ)": 212.1, "r²SCAN-D4": 241.6, "ωB97M(2)": 225.6, "CCSD(T)": 221.7}, "agreement": "The 5 values agree on its sign. They span 39 kJ/mol, or 19% of ωB97M-V's.", "its_parts_kJ_per_mol": {"ωB97M-V electronic energy": 218.9, "spin–orbit shift": -1.2, "PBE0-D3(BJ) zero-point energy": -22.5, "heating to 298 K": 7.1}, "PBE0-D3(BJ)_entropy_at_298_K_J_per_mol_K": 179, "ωB97M-V_Gibbs_energy_at_1_bar_kJ_per_mol": {"298 K": 149, "500 K": 113, "700 K": 79}, "D3(BJ)_dispersion's_part_of_PBE0's_value_kJ_per_mol": 6.9}, "the_broken_bond_in_PBE0-D3(BJ)": {"ligand": "NH2", "distances_Å": {"Mo–N": 1.913}, "bond_order": 1.18, "relaxed_force_constant_N_per_m": 394, "ligand's_intrinsic_charge_e": -0.08, "ligand's_Bader_charge_e": -0.23, "electronic_energy_to_part_the_unrelaxed_fragments_kJ_per_mol": 324, "their_relaxation_afterwards_kJ_per_mol": {"the rest": -88, "the ligand": -7}}, "ceilings_on_the_rate": {"method": "A rough ceiling, as no path was searched: the equilibrium constant, times the rate at which the two products would rejoin if every collision of hard spheres 5 Å across did so, and at most kT/h. A barrier to rejoining, a change of spin or the need to line up makes the real rate lower, perhaps by powers of ten. It's the forward rate alone, in the high-pressure limit, so a small molecule at a reactor's pressure can be far slower, and a surface far faster. The rates aren't checked against measurements, and an error of 10 kJ/mol changes one 8-fold at 300 °C. The methods share their entropies, whose error can be tenfold too, and isn't in the spread.", "200 °C": {"log10_of_the_rate_per_s": {"ωB97M-V": -3.0, "PBE0-D3(BJ)": -4.1, "r²SCAN-D4": -7.4, "ωB97M(2)": -5.6, "CCSD(T)": -5.2}, "spread_across_methods_in_powers_of_ten": 4.3, "in_ωB97M-V": {"set_by": "the products' parting", "ΔH_kJ_per_mol": 202, "log10_of_the_prefactor_of_exp(−ΔH/RT)_per_s": 19.3}}, "300 °C": {"log10_of_the_rate_per_s": {"ωB97M-V": 0.8, "PBE0-D3(BJ)": -0.1, "r²SCAN-D4": -2.8, "ωB97M(2)": -1.3, "CCSD(T)": -1.0}, "spread_across_methods_in_powers_of_ten": 3.6, "in_ωB97M-V": {"set_by": "the products' parting", "ΔH_kJ_per_mol": 201, "log10_of_the_prefactor_of_exp(−ΔH/RT)_per_s": 19.1}}, "400 °C": {"log10_of_the_rate_per_s": {"ωB97M-V": 3.5, "PBE0-D3(BJ)": 2.7, "r²SCAN-D4": 0.4, "ωB97M(2)": 1.7, "CCSD(T)": 2.0}, "spread_across_methods_in_powers_of_ten": 3.0, "in_ωB97M-V": {"set_by": "the products' parting", "ΔH_kJ_per_mol": 200, "log10_of_the_prefactor_of_exp(−ΔH/RT)_per_s": 19.0}}}, "species": [{"species": "MoF5(NH2)", "name": "amidopentafluoromolybdenum", "formula": "H2F5MoN", "spin": "singlet", "starts_relaxed": {"by the learned potential": 24, "by DFT, until clearly higher": 1}, "in_PBE0-D3(BJ)": {"bonds_to_the_centre": [{"ligand": "F", "count": 3, "distances_Å": {"Mo–F": 1.837}, "bond_order": 0.77, "relaxed_force_constant_N_per_m": 426, "ligand's_intrinsic_charge_e": -0.43}, {"ligand": "F", "count": 1, "distances_Å": {"Mo–F": 1.849}, "bond_order": 0.74, "relaxed_force_constant_N_per_m": 412, "ligand's_intrinsic_charge_e": -0.44}, {"ligand": "F", "count": 1, "distances_Å": {"Mo–F": 1.827}, "bond_order": 0.81, "relaxed_force_constant_N_per_m": 421, "ligand's_intrinsic_charge_e": -0.42}, {"ligand": "NH2", "count": 1, "distances_Å": {"Mo–N": 1.913}, "bond_order": 1.18, "relaxed_force_constant_N_per_m": 394, "ligand's_intrinsic_charge_e": -0.08}], "angles_degrees": {"F–Mo–F": [84, 85, 86, 97, 112, 161, 162], "F–Mo–N": [78, 84, 98, 164]}, "centre's_charge_e": {"intrinsic": 2.22, "Bader": 3.14}, "dipole_moment_D": 3.95, "highest_filled_level_eV": -9.61, "orbital_gap_eV": 5.01, "zero_point_energy_kJ_per_mol": 101.9, "entropy_at_298_K_J_per_mol_K": 379, "strongest_harmonic_infrared_bands_[cm⁻¹,km/mol]": [[695, 136], [712, 222], [727, 438], [776, 125], [3557, 115]], "atoms_Å": "Mo 0.000 0.000 0.000; F -0.475 1.709 0.477; F 1.160 0.857 -1.157; F 0.368 -1.476 -1.030; F 1.440 -0.155 1.126; F -1.689 -0.124 -0.684; N -0.771 -0.913 1.494; H -1.746 -1.183 1.516; H -0.260 -1.173 2.325"}}, {"species": "MoF5", "name": "molybdenum pentafluoride", "formula": "F5Mo", "spin": "doublet", "⟨S²⟩_in_ωB97M-V": 0.752, "starts_relaxed": {"by the learned potential": 16, "by DFT, until clearly higher": 6}, "in_PBE0-D3(BJ)": {"bonds_to_the_centre": [{"ligand": "F", "count": 2, "distances_Å": {"Mo–F": 1.809}, "bond_order": 0.88, "relaxed_force_constant_N_per_m": 308, "ligand's_intrinsic_charge_e": -0.41}, {"ligand": "F", "count": 2, "distances_Å": {"Mo–F": 1.863}, "bond_order": 0.75, "relaxed_force_constant_N_per_m": 431, "ligand's_intrinsic_charge_e": -0.48}, {"ligand": "F", "count": 1, "distances_Å": {"Mo–F": 1.789}, "bond_order": 0.9, "relaxed_force_constant_N_per_m": 513, "ligand's_intrinsic_charge_e": -0.38}], "angles_degrees": {"F–Mo–F": [89, 90, 91, 111, 124, 178]}, "centre's_charge_e": {"intrinsic": 2.16, "Bader": 2.9}, "centre's_intrinsic_spin_population": 0.84, "dipole_moment_D": 0.72, "highest_filled_level_eV": -8.03, "orbital_gap_eV": 3.21, "zero_point_energy_kJ_per_mol": 29.0, "entropy_at_298_K_J_per_mol_K": 363, "strongest_harmonic_infrared_bands_[cm⁻¹,km/mol]": [[218, 48], [236, 8], [660, 242], [703, 349], [776, 226]], "atoms_Å": "Mo 0.000 0.000 0.000; F -1.335 -0.711 -0.993; F 1.244 -0.888 -1.066; F 0.786 1.570 -0.342; F -1.269 0.837 1.077; F 0.437 -1.081 1.383"}}, {"species": "NH2", "name": "aminyl radical", "formula": "H2N", "smiles": "[NH2]", "spin": "doublet", "⟨S²⟩_in_ωB97M-V": 0.753}], "run_times": ["search over shapes, conformers and spins, with the learned potential OrbMol-v2, 3 runs (3 to 9 atoms): 13 to 122 s each on 4 vCPUs (AMD EPYC, Intel Xeon).", "PBE0-D3(BJ) relaxations and vibrations, in the DFT code, 3 runs (3 to 9 atoms): 11 to 1,062 s each on 4 vCPUs (AMD EPYC).", "single points in four functionals, with PBE0's charges and bond orders, in the DFT code, 3 runs (3 to 9 atoms): 13 to 83 s each on 4 vCPUs (AMD EPYC).", "PBE0 single points without and with spin–orbit coupling, in the DFT code, 3 runs (3 to 9 atoms): 6 to 39 s each on 4 vCPUs (AMD EPYC).", "CCSD(T) in a triple-zeta basis, and MP2 in a quadruple-zeta one, in the DFT code (9 atoms): 55 s on 16 vCPUs (AMD EPYC).", "CCSD(T) in a triple-zeta basis, and MP2 in a quadruple-zeta one, in the DFT code (6 atoms): 428 s on 8 vCPUs (AMD EPYC).", "CCSD(T) in a triple-zeta basis, and MP2 in a quadruple-zeta one, in the DFT code (3 atoms): 6 s on 4 vCPUs (AMD EPYC).", "PBE0-D3(BJ) single points of the two unrelaxed fragments, in the DFT code (6 atoms): 13 s on 4 vCPUs (AMD EPYC)."]}